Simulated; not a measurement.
{"formula": "Ti2AuIn", "space_group": "P4/mmm", "property": "altermagnetism and spin splitting", "method": {"name": "r²SCAN", "program": "dft", "known_error": "Its classing of a given order agreed with a second analysis for all 137 antiferromagnets in our tests, so it is as sure as the calculated order and structure."}, "notes": ["The values leave out spin–orbit coupling.", "The remaining notes are on the crystal's structure and ground state.", "r²SCAN can give a metal moments that are too large, or that the real one lacks, and can choose the wrong order."], "caution": "The crystal's structure or ground state is in some doubt; see the notes after the results.", "values": {"is_altermagnet": false, "largest_spin_moment_within_a_sphere_μB": 0.85}, "structure": {"cell": {"a": 2.954, "c": 8.297}, "sites": [["Ti", "2g", 0, 0, 0.2326], ["Au", "1c", 0.5, 0.5, 0], ["In", "1d", 0.5, 0.5, 0.5]], "relaxed_in": "r²SCAN", "starting_structure": "a calculated one from the Alexandria database"}, "ground_state": {"method": "r²SCAN", "program": "dft", "energy_above_hull_meV_per_atom": 36, "magnetic_order": "antiferromagnetic"}, "notes_on_the_results": {"notes": ["In the calculated order, spins are parallel out to 4.18 Å, and opposed in all of the Ti–Ti pairs at 4.44 Å and in none at 4.86 Å. The real crystal's pattern can be another.", "It isn't an altermagnet, since a translation takes one spin's atoms to the other's, which makes the two spins' bands the same at every k-point. None of the orders that were searched is one.", "The remaining notes are on the crystal's structure and ground state.", "The crystal lies 36 meV per atom above another structure of this formula, one from our own calculations in space group I4/mmm."]}}